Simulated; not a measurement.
{"formula": "SrNi2GeP", "space_group": "I4mm", "property": "orbital make-up of the electronic states", "method": {"name": "r²SCAN, with Löwdin's projections of the states", "program": "our DFT code", "known_error": "In our tests on 61 crystals, our DFT code and VASP agreed within 0.05 eV on a centre and 1 point on a share nine times in ten, but another choice of orbitals often changes a share by 10 to 60% of itself, and typically moves a centre by 0.1 eV, or by 0.3 for an early metal's d and 0.7 for a metal's p."}, "notes": ["Our DFT code projects the states on free atoms' orbitals, made orthogonal by Löwdin's method, and our own script averages over energy, so counts and shares are approximate.", "A shell's centre is the mean energy of the middle 80% of its filled states, over all its element's atoms, and its marks are the means around their 10% and 90% points. Its count includes its share of the bonds, so a formally empty shell has one too.", "Energies are from the Fermi level, and states are counted down to −12 eV, or −17 for Ge 4s, Ge 4p and P 3p. A shell may have gaps between its marks, so its centre is a mean and needn't be a level. Weight in a distant band can pull a mark far out, and the centre too.", "Densities of states are of both spins, and are converged to about 5%, except beside narrow peaks and in dips. Those at the Fermi level are averaged over about 0.1 eV, so beside a steep edge they take in its tail.", "The rest of the states lies in shells that aren't named, such as most elements' outer s, or in no orbital, as between the atoms. Most metals' empty p shells aren't projected on, so their neighbours' counts and shares take in part of that weight.", "The empty d shell of Sr is projected on for the shares, and not for the counts.", "The d shell of Sr is wide enough to take in part of the neighbours' states, so its weight at the Fermi level can be too high."], "structure": {"cell": {"a": 4.036, "c": 10.392}, "sites": [["Sr", "2a", 0, 0, 0], ["Ni", "4b", 0, 0.5, 0.2404], ["Ge", "2a", 0, 0, 0.3563], ["P", "2a", 0, 0, 0.6445]], "relaxed_in": "r²SCAN", "starting_structure": "a calculated one from the Open Quantum Materials Database"}, "values": {"filled_shells": {"Ni 3d": {"electrons_per_atom": 8.9, "centre_eV": -2.23, "lower_mark_eV": -3.9, "upper_mark_eV": -0.8}, "Ge 4s": {"electrons_per_atom": 1.6, "centre_eV": -9.04, "lower_mark_eV": -9.9, "upper_mark_eV": -4.2}, "Ge 4p": {"electrons_per_atom": 3.3, "centre_eV": -3.22, "lower_mark_eV": -5.5, "upper_mark_eV": -0.7}, "P 3p": {"electrons_per_atom": 4.0, "centre_eV": -4.17, "lower_mark_eV": -5.7, "upper_mark_eV": -1.1}}, "states_at_the_fermi_level_per_eV_per_atom": 0.58, "mean_states_per_eV_per_atom_in_ranges_from_the_fermi_level": {"−1.5 to 0 eV": 0.69, "−0.3 to 0 eV": 0.64, "0 to 0.3 eV": 0.52, "0 to 1.5 eV": 0.42}, "shares_at_the_fermi_level_percent": {"Ni 3d": 49, "Ge 4p": 14, "Sr 4d": 14, "P 3p": 14, "Ge 4s": 1, "the rest": 7}, "states_at_the_fermi_level_per_eV_per_atom_of_its_element": {"Sr 4d": 0.41, "Ni 3d": 0.71, "Ge 4s": 0.042, "Ge 4p": 0.41, "P 3p": 0.4}}, "ground_state": {"method": "r²SCAN", "program": "our DFT code", "energy_above_hull_meV_per_atom": 24, "magnetic_order": "none"}, "notes_on_the_results": {"notes": ["Within 1.5 eV of the Fermi level the density of states, per eV and atom and averaged over about 0.1 eV, is highest (1.14) at −0.65 eV. It stays above half of that from −0.83 to +0.03 eV. Within 1.5 eV of the Fermi level it is lowest (0.36) at +0.45 eV."]}, "run_times": {"this_property": ["Our DFT code, r²SCAN single point with density of states, 2 runs (5 atoms, 10×10×10 k-mesh, 18×18×18 k-mesh for the density of states): 52 to 64 s each on 4 vCPUs (AMD EPYC).", "Of these, the runs added for the analysis of the shells (methods run: r²SCAN) used 3.5 vCPU-minutes.", "Of these, the runs added for the analysis of the Fermi level (methods run: r²SCAN) used 4.3 vCPU-minutes.", "A calculation may also rest on runs that weren't added for it."]}}